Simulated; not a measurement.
{"material": "TiTe on AlGaN₂(0001)", "family": "contacts to nitride semiconductors", "design": {"semiconductor": "AlGaN2", "face": "(0001)", "contact": "TiTe"}, "name": "TiTe on AlGaN₂(0001)", "semiconductor": "AlGaN2", "semiconductor_face": "(0001)", "contact": "TiTe", "contact_structure": "relaxed from COD 1539681", "contact_space_group": "P6_3/mmc", "spin": "none, so any magnetic order is left out", "terminating_element": null, "segregated_element": null, "method": "Periodic cells of alternating semiconductor and contact, each with two interfaces and its own orientation of the contact, which takes the strain. The learned potential PET-MAD chose each cell's endings and arrangement. Our DFT code then relaxed all but the semiconductor's middle in r²SCAN (PAW, 480 eV). A barrier joins r²SCAN's Fermi level to the bulk's HSE06 band edges through the electrostatic potential in that middle, with spin–orbit coupling in the valence edge. It is the named face's, and the interface energy is the mean of that face's and the opposite one's. The interface energy is against the bulk semiconductor and the strained contact, whose strain energy is the learned potential's, at the chemical potentials given, which are in the middle of any range that is left free, and against the pure element for any added atoms. That with no reservoir has each cell at the potentials that favour it least, of those that the two crystals allow with the difference between the two mixed elements held as given. A relaxation has settled once its forces are under 0.12 eV/Å and the next step promises under 0.03 eV, or once they are under 0.35 eV/Å and two steps have gained under 0.03 eV.", "check_against_measurements": {"summary": "This method failed its comparison with measurements on such contacts. Against published electron barriers of 13 contacts on GaN and AlN, it was 1.16 eV off (root mean square), though studies of n-type and p-type layers differ by more than that among themselves. Within one study, the difference between two contacts was 1.00 eV off, which is worse than the 0.42 eV of predicting none. AlGaN₂, BN, most compounds and interface energies are unchecked. That comparison came before the search was made to favour stoichiometric faces, and a rerun of most of its cases was still worse than predicting none. The calculated gaps of GaN and AlN are 3.15 and 5.61 eV, against a measured 3.43 (Liu et al., MRS Proceedings) and 6.02 (Physical Review B 82, 075208, 2010). So these values are this method's, and aren't known to be a real contact's.", "properties": {}}, "notes": ["across this face the ordered alloy is a stack of pure planes, and each face is tried with only three of its four endings, so which parent compound's layer the contact meets, and a surplus of up to a plane, needn't be a preference", "on this polar face the barrier is rough, as the potential's slope in the semiconductor's middle is followed in a straight line to the face", "every interface is clean and at 0 K; the search lets the outer 3 to 4 Å of each crystal mix, which for a reactive metal can take up most or all of the contact, as that may be only 11 Å thick", "the search is short and can miss the lowest arrangement, and the barriers have no image lowering or band bending", "the k-mesh is shifted to leave out the zone's centre, so states at a band's very edge aren't sampled; a negative barrier means that the Fermi level lies in the band, and its size is rough", "VASP supplied the band edges' small steps from the k-mesh to the true extrema, and the spin–orbit shift", "the two mixed elements' chemical potentials differ as the energies of formation of AlN and GaN do, or as nearly as the contact allows", "in choosing the cells, any more or less N than a stoichiometric face has was priced at whichever end of the semiconductor's range of chemical potentials favours it least", "AlGaN₂ is an ordered crystal, which stands for the alloy with equal parts", "the search could add or remove outer atoms, so the element that meets the contact needn't be the one that usually ends this face"], "caution": "Some of these results are doubtful; see the notes after them.", "electron_barrier_eV": 0.94, "hole_barrier_eV": 3.25, "hse06_band_gap_eV": 4.18, "interface_energy_J_per_m2": -1.01, "interface_energy_with_no_reservoir_J_per_m2": 0.23, "values_are": "means over the cells", "cells_without_a_result": 0, "barrier_standard_error_eV": 0.27, "barrier_standard_error_is": "from the 0.27 eV by which such a contact's cells usually scatter", "chemical_potentials_against_the_elements_eV": {"Al": -2.6, "Ga": -0.65, "N": -0.65, "Ti": -0.69, "Te": -0.69}, "cells": [{"contact_face": "(0001)", "contact_strains_percent": [-2.0, -2.0], "area_angstrom2": 34.3, "formula": "Al16Ga19N40Te15Ti18", "electron_barrier_eV": 0.94, "hole_barrier_eV": 3.25, "interface_energy_J_per_m2": -1.01, "rough_electron_barrier_at_the_opposite_face_eV": 1.38, "k_mesh": [6, 6, 1], "largest_force_eV_per_angstrom": 0.063, "relaxation_settled": true, "thickest_mixed_layer_angstrom": 0.4, "contact_atoms": 33, "contact_atoms_over_3.6_angstrom_from_the_semiconductors": 23, "structure_from_the_learned_potential": {"lattice_angstrom": [[6.291, 0.0, 0.0], [-3.145, 5.448, 0.0], [-1.06, 1.809, 43.928]], "species": ["Te", "Te", "Te", "Ti", "N", "N", "N", "N", "Ti", "Ga", "Ga", "Ga", "N", "N", "N", "N", "Al", "Al", "Al", "Al", "N", "N", "N", "N", "Ga", "Ga", "Ga", "Ga", "N", "N", "N", "N", "Al", "Al", "Al", "Al", "N", "N", "N", "N", "Ga", "Ga", "Ga", "Ga", "N", "N", "N", "N", "Al", "Al", "Al", "Al", "N", "N", "N", "N", "Ga", "Ga", "Ga", "Ga", "N", "N", "N", "N", "Al", "Al", "Al", "Al", "N", "N", "N", "N", "Ga", "Ga", "Ga", "Ga", "N", "N", "N", "N", "Ti", "Ti", "Ti", "Ti", "Te", "Te", "Te", "Ti", "Ti", "Ti", "Te", "Te", "Te", "Ti", "Ti", "Ti", "Te", "Te", "Te", "Ti", "Ti", "Ti", "Te", "Te", "Te", "Ti", "Ti", "Ti"], "cartesian_positions_angstrom": [[2.618, 4.517, -13.734], [-0.488, 2.733, -13.732], [2.61, 0.936, -13.735], [4.717, 0.906, -11.721], [4.701, 2.614, -10.596], [3.243, 0.035, -10.593], [6.208, 0.066, -10.591], [1.572, 2.724, -10.45], [-1.572, 4.537, -10.111], [0.08, 1.871, -9.784], [1.582, 4.441, -9.782], [3.055, 1.855, -9.785], [-1.572, 4.539, -8.063], [-0.003, 1.817, -7.863], [3.146, 1.811, -7.864], [1.576, 4.542, -7.862], [4.716, 2.726, -7.317], [-3.142, 5.448, -7.317], [-0.002, 5.444, -7.317], [1.573, 2.723, -7.274], [0.009, -0.004, -5.444], [-1.574, 2.735, -5.444], [3.135, -0.006, -5.444], [1.572, 2.725, -5.414], [1.573, 4.544, -4.751], [3.147, 1.815, -4.751], [-1.573, 4.541, -4.741], [-0.003, 1.816, -4.751], [1.573, 4.54, -2.798], [3.145, 1.816, -2.798], [-1.573, 4.54, -2.798], [0.0, 1.816, -2.798], [0.0, 0.0, -2.226], [-1.573, 2.724, -2.226], [3.145, 0.0, -2.226], [1.573, 2.724, -2.226], [0.0, 0.0, -0.334], [-1.573, 2.724, -0.334], [3.145, 0.0, -0.334], [1.573, 2.724, -0.334], [1.573, 4.54, 0.334], [3.145, 1.816, 0.334], [-1.573, 4.54, 0.334], [0.0, 1.816, 0.334], [1.573, 4.54, 2.3], [3.145, 1.816, 2.3], [-1.573, 4.54, 2.3], [0.0, 1.816, 2.3], [0.0, 0.0, 2.872], [-1.573, 2.724, 2.872], [3.145, 0.0, 2.872], [1.573, 2.724, 2.872], [-0.001, 0.001, 4.774], [-1.574, 2.725, 4.774], [3.144, 0.001, 4.774], [1.572, 2.725, 4.774], [1.572, 4.542, 5.419], [3.145, 1.817, 5.419], [-1.574, 4.541, 5.42], [-0.001, 1.817, 5.419], [-0.0, 1.817, 7.402], [3.146, 1.816, 7.402], [1.573, 4.541, 7.402], [-1.573, 4.541, 7.404], [1.573, 2.725, 7.939], [-1.573, 2.725, 7.945], [0.0, 0.002, 7.946], [3.146, 0.001, 7.945], [1.572, 2.726, 9.859], [-0.0, 0.004, 9.864], [0.001, 5.448, 9.864], [4.716, 2.725, 9.864], [3.14, 1.818, 10.475], [1.575, 4.537, 10.476], [0.003, 1.823, 10.477], [-1.573, 4.542, 10.486], [-1.574, 4.536, 12.456], [3.119, 1.812, 12.484], [0.011, 1.836, 12.485], [1.585, 4.514, 12.484], [4.718, 0.905, 13.143], [1.559, 0.898, 13.307], [3.159, 3.618, 13.308], [0.003, 3.645, 13.31], [1.568, 2.716, 15.595], [-1.58, 4.534, 15.646], [4.711, 0.901, 15.814], [0.564, 0.929, 17.507], [3.614, 2.748, 17.508], [0.516, 4.478, 17.507], [2.614, 4.548, 19.321], [2.627, 0.895, 19.32], [-0.543, 2.71, 19.32], [0.522, 0.905, 21.132], [3.658, 2.72, 21.131], [0.518, 4.529, 21.13], [4.711, 0.901, 22.957], [1.566, 2.719, 22.961], [-1.578, 4.533, 22.959], [0.517, 0.902, 24.786], [3.665, 2.718, 24.789], [0.517, 4.535, 24.793], [2.62, 4.538, 26.595], [2.61, 0.905, 26.595], [-0.528, 2.714, 26.596], [0.518, 0.901, 28.467], [3.665, 2.721, 28.449], [0.519, 4.537, 28.426]]}, "structure_relaxed_in_r2scan": {"lattice_angstrom": [[6.291, 0.0, 0.0], [-3.145, 5.448, 0.0], [-1.056, 1.811, 43.954]], "species": ["Te", "Te", "Te", "Ti", "N", "N", "N", "N", "Ti", "Ga", "Ga", "Ga", "N", "N", "N", "N", "Al", "Al", "Al", "Al", "N", "N", "N", "N", "Ga", "Ga", "Ga", "Ga", "N", "N", "N", "N", "Al", "Al", "Al", "Al", "N", "N", "N", "N", "Ga", "Ga", "Ga", "Ga", "N", "N", "N", "N", "Al", "Al", "Al", "Al", "N", "N", "N", "N", "Ga", "Ga", "Ga", "Ga", "N", "N", "N", "N", "Al", "Al", "Al", "Al", "N", "N", "N", "N", "Ga", "Ga", "Ga", "Ga", "N", "N", "N", "N", "Ti", "Ti", "Ti", "Ti", "Te", "Te", "Te", "Ti", "Ti", "Ti", "Te", "Te", "Te", "Ti", "Ti", "Ti", "Te", "Te", "Te", "Ti", "Ti", "Ti", "Te", "Te", "Te", "Ti", "Ti", "Ti"], "cartesian_positions_angstrom": [[2.614, 4.515, -13.707], [-0.496, 2.728, -13.708], [2.607, 0.928, -13.708], [4.719, 0.91, -11.807], [4.701, 2.636, -10.547], [3.23, 0.029, -10.546], [6.224, 0.058, -10.546], [1.573, 2.724, -10.419], [-1.572, 4.54, -10.099], [0.069, 1.866, -9.793], [1.581, 4.456, -9.793], [3.068, 1.851, -9.793], [-1.572, 4.54, -8.015], [-0.006, 1.816, -7.841], [3.148, 1.81, -7.841], [1.576, 4.545, -7.841], [4.716, 2.729, -7.326], [-3.139, 5.447, -7.326], [-0.003, 5.443, -7.326], [1.573, 2.724, -7.294], [0.01, -0.004, -5.426], [-1.574, 2.734, -5.426], [3.137, -0.006, -5.426], [1.573, 2.724, -5.404], [1.574, 4.542, -4.766], [3.147, 1.814, -4.766], [-1.573, 4.54, -4.751], [-0.002, 1.816, -4.766], [1.573, 4.54, -2.798], [3.145, 1.816, -2.798], [-1.573, 4.54, -2.798], [0.0, 1.816, -2.798], [0.0, 0.0, -2.226], [-1.573, 2.724, -2.226], [3.145, 0.0, -2.226], [1.573, 2.724, -2.226], [0.0, 0.0, -0.334], [-1.573, 2.724, -0.334], [3.145, 0.0, -0.334], [1.573, 2.724, -0.334], [1.573, 4.54, 0.334], [3.145, 1.816, 0.334], [-1.573, 4.54, 0.334], [0.0, 1.816, 0.334], [1.573, 4.54, 2.3], [3.145, 1.816, 2.3], [-1.573, 4.54, 2.3], [0.0, 1.816, 2.3], [0.0, 0.0, 2.872], [-1.573, 2.724, 2.872], [3.145, 0.0, 2.872], [1.573, 2.724, 2.872], [0.0, -0.0, 4.767], [-1.573, 2.724, 4.767], [3.145, -0.001, 4.767], [1.572, 2.724, 4.766], [1.572, 4.54, 5.426], [3.145, 1.816, 5.426], [-1.573, 4.54, 5.429], [-0.001, 1.816, 5.426], [-0.001, 1.816, 7.39], [3.144, 1.815, 7.39], [1.572, 4.539, 7.39], [-1.574, 4.54, 7.394], [1.572, 2.724, 7.96], [-1.575, 2.721, 7.964], [-0.003, 0.002, 7.964], [3.147, -0.0, 7.964], [1.572, 2.724, 9.857], [-0.005, 0.005, 9.858], [0.006, 5.448, 9.858], [4.714, 2.717, 9.858], [3.136, 1.816, 10.522], [1.575, 4.533, 10.523], [0.003, 1.822, 10.522], [-1.574, 4.539, 10.506], [-1.577, 4.539, 12.44], [3.114, 1.804, 12.5], [0.003, 1.843, 12.5], [1.594, 4.523, 12.503], [4.715, 0.91, 13.177], [1.548, 0.887, 13.315], [3.172, 3.619, 13.317], [-0.007, 3.661, 13.312], [1.572, 2.722, 15.636], [-1.573, 4.538, 15.638], [4.718, 0.905, 15.901], [0.598, 0.912, 17.524], [3.621, 2.78, 17.524], [0.494, 4.469, 17.526], [2.612, 4.552, 19.363], [2.635, 0.902, 19.363], [-0.538, 2.706, 19.361], [0.534, 0.909, 21.166], [3.658, 2.727, 21.164], [0.515, 4.523, 21.163], [4.714, 0.903, 22.992], [1.569, 2.721, 22.998], [-1.575, 4.536, 22.998], [0.517, 0.903, 24.828], [3.666, 2.719, 24.827], [0.524, 4.536, 24.832], [2.622, 4.538, 26.633], [2.613, 0.906, 26.632], [-0.529, 2.714, 26.632], [0.521, 0.901, 28.511], [3.666, 2.718, 28.5], [0.519, 4.537, 28.471]]}}], "notes_on_the_results": {"notes": ["in cell 1 the two interfaces together hold much more N than the semiconductor's formula gives, as the search could add and remove atoms; a real contact with less N to draw on could have another barrier", "a negative interface energy may mean that the two crystals gain by reacting, or may come from where a free chemical potential was put in its range. The barrier is that of the arrangements found, and another search could give a different one", "the search could add or remove atoms at the chemical potentials given, as if from a reservoir, and the interface energy includes what that gained; had the two crystals been their only source, with pure elements left over or the alloy's proportions shifted, the same cells would give 0.23 J/m², or less if those elements reacted in turn"]}, "run_times": ["structure search with the learned potential PET-MAD (108 atoms): 597 s on 16 vCPUs (AMD EPYC).", "r²SCAN relaxation in our DFT code (108 atoms): 357 s on 16 vCPUs (AMD EPYC).", "r²SCAN single point in our DFT code (108 atoms): 1,101 s on 16 vCPUs (AMD EPYC)."]}